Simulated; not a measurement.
{"formula": "MoPd2Zn", "space_group": "P4/mmm", "property": "magnetic ground state among collinear orders", "method": {"name": "r²SCAN", "program": "dft", "known_error": "On metals with no moment on V to Ni or in an f shell in our tests, it told rightly whether a magnet has a net moment or is an antiferromagnet in 4 of 7, gave moments to 7 of 18 that have no magnetic order, and made weak magnets' moments several times too large. Its competing phases and elements may have used any of our builds. Put on one zero, their energies agreed within 0.13 meV per atom in nine of ten, but about one magnetic run in fifty ended in another state."}, "notes": ["The moments are spins alone, and a site's is that within a sphere whose radius is about 0.4 of its atom's shortest bond."], "caution": "Some of these results are doubtful; see the notes after them.", "structure": {"cell": {"a": 2.772, "c": 7.522}, "sites": [["Mo", "1a", 0, 0, 0], ["Pd", "2h", 0.5, 0.5, 0.2644], ["Zn", "1b", 0, 0, 0.5]], "relaxed_in": "r²SCAN", "starting_structure": "a calculated one from the Alexandria database"}, "values": {"magnetic_order": "antiferromagnetic", "kind_of_order_is_decided_in_this_method": true, "net_moment_μB_per_formula_unit": 0.0, "site_moments_μB": {"Mo": [0.63, -0.63]}, "list_of_orders": [{"order": "the ground state's order (spins opposed in all of the Mo–Mo pairs at 2.76 Å and all at 7.56 Å)", "energy_meV_per_magnetic_atom": -11.5}, {"order": "spins opposed in all of the Mo–Mo pairs at 2.76 Å and none at 7.56 Å", "energy_meV_per_magnetic_atom": -6.8}, {"order": "spins opposed in half of the Mo–Mo pairs at 2.76 Å and all at 7.56 Å (0.2 μB on Mo)", "energy_meV_per_magnetic_atom": -1.4}, {"order": "no moments", "energy_meV_per_magnetic_atom": 0}]}, "ground_state": {"method": "r²SCAN", "program": "dft", "energy_above_hull_meV_per_atom": 96}, "notes_on_the_results": {"notes": ["By their coarse meshes of k-points, the list's energies can be several meV off.", "Spins are opposed in all of the Mo–Mo pairs at 2.77 Å and in none at 3.92 Å. The spins form alternating (111) layers, 1.9 Å apart. Only some starts reach its moments, and DFT often gives such a metal moments that the real one lacks, so this one's may not be real.", "This is the lowest state found from nine collinear starts. The list's distances and energies, per Mo, are from rougher runs with fewer k-points, on the structure relaxed from parallel spins. With the two compared states relaxed and with the full k-points, this state lies 13.1 meV per Mo below the state without moments."]}}